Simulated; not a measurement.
{"formula": "RuCuAl", "space_group": "Cmmm", "property": "electric field gradients and quadrupole couplings", "method": {"name": "r²SCAN", "program": "dft", "known_error": "In our tests on 74 crystals, 83 quadrupole couplings of various elements lay typically 10% from the measured ones, and within 25% four times in five, though small ones can be far off."}, "notes": ["The gradients are for atoms at rest. Vzz is the tensor's principal value of largest size. A coupling is the size of eQVzz/h, for the isotope's tabulated quadrupole moment Q (Stone, IAEA, INDC(NDS)-0833, 2021). A site's number counts its element's sites in the structure's order."], "caution": "Some of these results are doubtful; see the notes after them.", "values": {"sites": {"Ru": {"Vzz_1e21_V_per_m2": -2.49, "asymmetry": 0.49, "isotope": "101Ru", "quadrupole_coupling_size_MHz": 27.7, "highest_NQR_line_MHz": 7.98}, "Cu1": {"Vzz_1e21_V_per_m2": -3.77, "asymmetry": 0.48, "Vzz_axis": "along a", "isotope": "63Cu", "quadrupole_coupling_size_MHz": 20.0, "highest_NQR_line_MHz": 10.4}, "Cu2": {"Vzz_1e21_V_per_m2": 2.31, "asymmetry": 0.65, "Vzz_axis": "along a", "isotope": "63Cu", "quadrupole_coupling_size_MHz": 12.3, "highest_NQR_line_MHz": 6.54}, "Al": {"Vzz_1e21_V_per_m2": -1.41, "asymmetry": 0.95, "isotope": "27Al", "quadrupole_coupling_size_MHz": 5.0, "highest_NQR_line_MHz": 1.33}}}, "structure": {"cell": {"a": 4, "b": 12.469, "c": 3.089}, "sites": [["Ru", "4i", 0, 0.3401, 0], ["Cu", "2a", 0, 0, 0], ["Cu", "2c", 0.5, 0, 0.5], ["Al", "4j", 0, 0.1707, 0.5]], "relaxed_in": "r²SCAN", "starting_structure": "a calculated one from the Alexandria database"}, "ground_state": {"method": "r²SCAN", "program": "dft", "energy_above_hull_meV_per_atom": 90, "magnetic_order": "none"}, "notes_on_the_results": {"notes": ["By Löwdin's projections, Cu1's d orbitals hold 9.73 electrons, and dxy + dx²−y² − (dxz + dyz)/2 − dz² is 0.00, with z along the axis of Vzz; Cu2's d orbitals hold 9.68 electrons, and dxy + dx²−y² − (dxz + dyz)/2 − dz² is −0.08, with z along the axis of Vzz. These counts move charge from anions to cations, so they compare only between sites with like neighbours, and to about 0.03 electron. A positive imbalance makes Vzz more positive, but uneven p orbitals, which aren't counted, often outweigh it.", "At Ru and Al, a coarser mesh of k-points may change the gradient by up to a quarter, or by 0.04 × 10²¹ V/m² where it is small.", "Where the asymmetry is near 1, Vzz's sign and axis say little."]}, "run_times": {"this_property": ["r²SCAN single point with electric field gradients (6 atoms, 4,992 k-points): 15 s on 16 vCPUs (AMD EPYC).", "r²SCAN single point with electric field gradients (6 atoms, 2,496 k-points): 29 s on 4 vCPUs (AMD EPYC).", "r²SCAN single point (6 atoms, 1,056 k-points): 24 s on 4 vCPUs (Intel Xeon).", "Together these used 7.5 vCPU-minutes."]}}